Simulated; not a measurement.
{"formula": "Hf5Zr2Co2Pd", "space_group": "P4/mbm", "property": "orbital make-up of the electronic states", "method": {"name": "r²SCAN, with Löwdin's projections of the states", "program": "our DFT code", "known_error": "In our tests on 61 crystals, our DFT code and VASP agreed within 0.05 eV on a centre and 1 point on a share nine times in ten, but another choice of orbitals often changes a share by 10 to 60% of itself, and typically moves a centre by 0.1 eV, or by 0.3 for an early metal's d and 0.7 for a metal's p."}, "notes": ["Our DFT code projects the states on free atoms' orbitals, made orthogonal by Löwdin's method, and our own script averages over energy, so counts and shares are approximate.", "A shell's centre is the mean energy of the middle 80% of its filled states, over all its element's atoms, and its marks are the means around their 10% and 90% points. Its count includes its share of the bonds, so a formally empty shell has one too.", "Energies are from the Fermi level, and states are counted down to −12 eV, or −17 for Hf 5d and Zr 4d. A shell may have gaps between its marks, so its centre is a mean and needn't be a level. Weight in a distant band can pull a mark far out, and the centre too.", "Densities of states are of both spins, and are converged to about 5%, except beside narrow peaks and in dips. Those at the Fermi level are averaged over about 0.1 eV, so beside a steep edge they take in its tail.", "The rest of the states lies in shells that aren't named, such as most elements' outer s, or in no orbital, as between the atoms. Most metals' empty p shells aren't projected on, so their neighbours' counts and shares take in part of that weight.", "These states are calculated without spin–orbit coupling, which would split Hf 5d.", "The remaining notes are on the crystal's structure and ground state.", "r²SCAN puts the magnetic metals Cr, Fe and Co too low in energy beside many of their compounds, so one that has been made can seem unstable, most of all where that element is among its competing phases."], "values": {"filled_shells": {"Hf 5d": {"electrons_per_atom": 3.0, "centre_eV": -2.03, "lower_mark_eV": -4.2, "upper_mark_eV": -0.4}, "Zr 4d": {"electrons_per_atom": 3.0, "centre_eV": -1.43, "lower_mark_eV": -3.4, "upper_mark_eV": -0.2}, "Co 3d": {"electrons_per_atom": 7.9, "centre_eV": -2.16, "lower_mark_eV": -3.1, "upper_mark_eV": -1.1}, "Pd 4d": {"electrons_per_atom": 9.2, "centre_eV": -4.1, "lower_mark_eV": -4.9, "upper_mark_eV": -2.7}}, "states_at_the_fermi_level_per_eV_per_atom": 0.97, "mean_states_per_eV_per_atom_in_ranges_from_the_fermi_level": {"−1.5 to 0 eV": 0.91, "−0.3 to 0 eV": 0.97, "0 to 0.3 eV": 0.9, "0 to 1.5 eV": 0.83}, "shares_at_the_fermi_level_percent": {"Hf 5d": 42, "Zr 4d": 29, "Co 3d": 8, "Pd 4d": 3, "the rest": 18}, "states_at_the_fermi_level_per_eV_per_atom_of_its_element": {"Hf 5d": 0.82, "Zr 4d": 1.43, "Co 3d": 0.37, "Pd 4d": 0.33}}, "structure": {"cell": {"a": 10.882, "c": 3.249}, "sites": [["Hf", "2c", 0, 0.5, 0.5], ["Hf", "8j", 0.06, 0.2073, 0.5], ["Zr", "4g", 0.178, 0.678, 0], ["Co", "4g", 0.3704, 0.8704, 0], ["Pd", "2a", 0, 0, 0]], "relaxed_in": "r²SCAN", "starting_structure": "a calculated one from the Alexandria database"}, "ground_state": {"method": "r²SCAN", "program": "our DFT code", "energy_above_hull_meV_per_atom": 38, "magnetic_order": "none"}, "notes_on_the_results": {"notes": ["Within 1.5 eV of the Fermi level the density of states, per eV and atom and averaged over about 0.1 eV, is highest (1.33) at the upper end of that range. Within 1.5 eV of the Fermi level it is lowest (0.61) at −1.35 eV."]}, "run_times": {"this_property": ["Our DFT code, r²SCAN single point with density of states (20 atoms, 176 k-points, 720-point k-mesh for the density of states): 2.2 min on 16 vCPUs (Intel Xeon)."]}}